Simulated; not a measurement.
{"film": "amorphous In–Ga–Zn oxide (In:Ga:Zn = 2:1:1)", "defect": "one H in an oxygen vacancy", "method": "Plane-wave PAW DFT in VASP 6.6.1, with the potentials In_d, Ga_d_GW, Zn, O and H, at 450 eV, in a periodic amorphous cell of about 72 metal atoms, made self-consistent at the one k-point (¼, ¼, ¼). Each run begins with a rough one in PBEsol, which in a charged cell gives a BRMIX warning, as it starts from neutral atoms. Every run is a single point at a structure that r²SCAN relaxed in our DFT code, in a cell that a learned potential had quenched. A defect's structure is a minimum from a search about one site. It needn't be the lowest there, nor its charge the stable one. The cell has one defect for about 100 O, and a uniform background cancels any charge. Its O are matched to the perfect film's by the least movement, which also names any vacant site, and a distance from the defect is from the nearest of that site and its H. r²SCAN and LAK are meta-GGAs, and HSE06 is a screened hybrid. A shift is a core electron's binding energy, as XPS sees it, less its element's mean in the perfect cell. An initial-state shift has no hole, and is that of the depth of r²SCAN's 1s level, for the metals too. A shift with the hole comes from the cost in total energy of taking an electron from one atom's O 1s, In 3d, Ga 2p or Zn 2p shell and out of the cell, while the valence electrons relax, without spin, and the atoms and the other core electrons are held. That cost less the 1s level's depth is set against its mean over eight O, or two atoms of that metal, drawn at random from the perfect cell, and the difference is added to the initial-state shift. A defect's cell is aligned with the perfect one on the levels of the half of the atoms that lie furthest from the defect. The atoms described are any hydroxyl's O, the nearest metal to any H on metal and, where electrons are trapped, the nearby metal or pair of metals whose spheres gain most s electrons in r²SCAN. Beside an H, those must also match the metals that hold the electrons in our DFT code. If that leaves no O or no metal, the most changed one is added, which is that within 4 Å whose 1s level the defect moves most, up or down. In, Ga and Zn count as bonded to O within 2.65, 2.35 and 2.5 Å, and to H within 2.45, 2.2 and 2.25, and H to O within 1.3.", "film's_making": "The film is modelled by 8 cubic, periodic and stoichiometric cells of 171 atoms, with no surface and no hydrogen of their own. A learned potential cooled each from a melt, at 10 K/ps from 1,900 to 700 K, at no pressure. r²SCAN relaxed the cells to zero pressure, though a cube keeps a shear stress of about 1 GPa, and aged them: it put a vacancy (neutral, and +2) or a proton at each O, or a hydride beside each metal atom, relaxed, undid that and relaxed again, and kept any form that was over 0.04 eV lower with no O–O or metal–metal bond. A wider search can still find lower ones. A sputtered or ALD film isn't made so, and its structure may differ.", "known_errors": "An initial-state shift can have the wrong sign beside a defect: in our first 450 or so defects, r²SCAN's hole added 0.4 to 1.0 eV at a hydroxyl, and took 0.3 to 1.0 eV from a metal with trapped electrons, 0.2 ± 0.1 from a hydride's metal and 0.1 ± 0.2 from an O beside a vacancy. Beside a charged defect that was alone, with no free carriers, the shifts would be roughly 0.2 eV higher for each positive charge and lower for each negative one, which can be 100% of them, and that isn't added. The few drawn atoms leave the zero of the shifts with a hole unsure by about 0.04 eV, or 8% of a shift of 0.5 eV. In five defects' cells, a cutoff of 600 eV or four k-points moved r²SCAN's shifts by at most 0.01 eV, or 2% of their mean size. Between gases, such shifts were within about 5% of those of PySCF with all electrons, though each metal had only two or three gases. No larger cell was tried, and no second code has repeated a film.", "lab_check": "Against hydroxyls' measured O 1s shifts in eight crystalline hydroxides and oxyhydroxides, r²SCAN's were 14% (0.16 eV) off on average, mostly too small, which passes our bar of 25%. LAK's and HSE06's were 12% off. In amorphous InGaZnO₄, ZnGa₂O₄ and ZnAl₂O₄, seven separations of O 1s from a metal's line, less the same in that metal's own oxide, were 92% (0.23 eV) off in r²SCAN, which misses that bar, though the sources themselves scatter by 0.1 to 0.3 eV. The shifts of metal–metal bonds in GaSe and InSe had the right sign and were 33% too small, but are too few for a test. No shift at a vacancy or a hydride was checked.", "series": "XPS shifts: single H atoms in oxygen vacancies in amorphous In–Ga–Zn oxide (In:Ga:Zn = 2:1:1)", "cell": {"name": "cell 5, site 146, from a later search", "atoms_with_no_defect": "In36 Ga18 Zn18 O99", "side_Å": 13.19, "film's_density_g/cm³": 6.1}, "charge": "−1", "hydrogen_is": "H on metal", "metals_about_the_vacant_site_in_the_perfect_film": "InGaZn", "atoms_within_4_Å_of_the_defect_or_described_below,_by_their_numbers_in_this_cell,_xyz_in_Å": "the vacant site: -0.68 -0.34 -1.66; H 170: 0.00 0.00 0.00; Ga 42: -1.55 -1.37 -1.09; Zn 54: 1.34 -0.07 -0.99; In 11: -1.38 1.10 -2.39; In 14: 0.19 -0.91 1.75; O 152: 2.22 0.08 0.98; O 153: -1.14 -2.11 0.61; O 161: 0.88 1.73 -1.84; O 154: -0.07 1.09 2.39; O 98: 1.24 -2.25 -1.10; O 147: -1.55 -3.06 -2.09; O 104: -1.49 2.38 -0.67; O 135: -3.45 -1.34 -0.94; In 7: -1.78 2.08 1.39; In 1: 1.84 1.93 1.95; O 75: -3.15 0.50 -3.73; O 113: -0.40 1.79 -4.26; O 96: -2.98 0.33 1.60; In 20: 0.37 3.44 -0.56; O 164: 2.98 -0.49 -1.94; O 86: 1.57 -2.58 1.97; In 32: 0.37 -3.71 -2.41; Ga 50: 1.71 -3.30 0.33; O 119: 1.54 -0.85 -4.63; In 29: -4.40 -0.84 -2.76; O 143: -0.42 3.72 1.39", "about_this_form": ["In r²SCAN this form's highest filled level lies over the conduction edge or within 0.3 eV of it, so in a larger cell the band may take its electrons.", "Its H is bonded as at charge +1, and metals nearby trap the two further electrons. Except in Ga-rich films with no In, such forms nearly always lie over their site's form at +1 in HSE06, even with the Fermi level at the conduction edge."], "atoms": [{"line": "O 1s of atom 153", "is": "the most changed O within 4 Å", "neighbours_(and_how_many_O_each_metal_has)": "Ga at 1.90 Å (3 O), Zn at 1.91 Å (4 O), In at 2.12 Å (5 O)", "from_the_defect_Å": 2.48, "in_the_perfect_film": "Ga at 1.83 Å (4 O), Zn at 1.94 Å (4 O), In at 2.08 Å (5 O)", "moved_from_there_Å": 0.2, "initial-state_shift_in_r²SCAN_eV": -0.54, "of_which_the_change_from_the_perfect_film_eV": -0.48, "shift_with_the_hole_eV": {"r²SCAN": -0.65, "LAK": -0.69, "HSE06": -0.73}}, {"line": "Zn 2p of atom 54", "is": "the nearest metal to an H on metal", "neighbours": "O at 1.94, 2.05, 2.16 and 2.19 Å; H at 1.66 Å; nearest metal In at 3.09 Å", "from_the_defect_Å": 1.66, "in_the_perfect_film": "O at 1.93, 1.94, 2.10, 2.17 and 2.21 Å; nearest metal Ga at 3.21 Å", "moved_from_there_Å": 0.32, "initial-state_shift_in_r²SCAN_eV": 0.23, "of_which_the_change_from_the_perfect_film_eV": 0.52, "shift_with_the_hole_eV": {"r²SCAN": -0.17, "LAK": -0.18, "HSE06": -0.24}}, {"line": "In 3d of atom 11", "is": "a metal with a share of the trapped electrons", "neighbours": "O at 2.15, 2.22, 2.30, 2.41 and 2.50 Å; nearest metal Ga at 2.80 Å", "from_the_defect_Å": 1.76, "in_the_perfect_film": "O at 2.08, 2.09, 2.15, 2.21, 2.27 and 2.37 Å; nearest metal Ga at 3.04 Å", "moved_from_there_Å": 0.36, "s_electrons_gained_in_r²SCAN": 0.11, "initial-state_shift_in_r²SCAN_eV": -0.14, "of_which_the_change_from_the_perfect_film_eV": 0.37, "shift_with_the_hole_eV": {"r²SCAN": -0.71, "LAK": -0.74, "HSE06": -0.79}}, {"line": "Ga 2p of atom 42", "is": "a metal with a share of the trapped electrons", "neighbours": "O at 1.90, 1.91 and 1.96 Å; nearest metal In at 2.80 Å", "from_the_defect_Å": 1.46, "in_the_perfect_film": "O at 1.79, 1.83, 1.85 and 1.89 Å; nearest metal Zn at 3.06 Å", "moved_from_there_Å": 0.37, "s_electrons_gained_in_r²SCAN": 0.09, "initial-state_shift_in_r²SCAN_eV": -0.08, "of_which_the_change_from_the_perfect_film_eV": 0.22, "shift_with_the_hole_eV": {"r²SCAN": -0.7, "LAK": -0.74, "HSE06": -0.74}}], "other_atoms_within_4_Å": {"columns": "the atom (and its neighbours), its distance from the defect in Å, its initial-state shift in r²SCAN, and the change in that from the perfect film, in eV", "rows": ["In 14 (5 O and 1 H, was 5 O) 1.98 -0.23 -0.20", "O 152 (In3Zn) 2.43 0.10 -0.41", "O 161 (In2GaZn) 2.60 -0.36 0.10", "O 154 (In3) 2.63 -0.44 -0.24", "O 98 (In2GaZn) 2.77 -0.22 0.06", "O 147 (InGa2) 2.88 0.08 -0.22", "O 104 (In3) 2.89 -0.94 -0.11", "O 135 (In2GaZn) 3.03 0.01 -0.19", "In 7 (5 O) 3.07 -0.37 0.00", "In 1 (5 O) 3.30 0.24 -0.18", "O 75 (In2Ga) 3.33 -0.46 -0.22", "O 113 (In2GaZn) 3.38 -0.23 0.00", "O 96 (In3) 3.39 -0.19 -0.02", "In 20 (5 O) 3.51 -0.12 0.08", "O 164 (In2Zn) 3.59 -0.36 -0.13", "O 86 (In2Ga) 3.60 0.08 -0.13", "In 32 (5 O) 3.61 -0.13 0.01", "Ga 50 (4 O) 3.73 0.08 0.04", "O 119 (InGaZn) 3.74 -0.35 -0.07", "In 29 (6 O) 3.91 -0.30 -0.09", "O 143 (In2Ga) 3.99 -0.60 -0.07"]}, "initial-state_shifts_in_r²SCAN_of_the_cell's_98_O": {"mean_change_from_the_perfect_film_of_the_15_within_4_Å_eV": -0.14, "greatest_eV": {"here": 0.76, "at_the_same_sites_in_the_perfect_film": 0.77}, "number_over_+0.8_eV": {"here": 0, "at_the_same_sites_in_the_perfect_film": 0}}, "rough_addition_to_the_shifts_beside_the_defect_if_it_were_alone,_with_no_background_or_free_carriers,_as_a_point_charge_in_the_film's_calculated_static_permittivity_eV": -0.18, "mean_seconds_for_one_hole_on_16_vCPUs,_with_the_last_two_starting_from_r²SCAN's_orbitals": {"the start in PBEsol": 297, "r²SCAN": 453, "LAK": 540, "HSE06": 2677}, "run_times": ["r²SCAN ground state, with core levels and field gradients, in VASP, 2 runs (171 atoms): 512 to 950 s each on 16 vCPUs (AMD EPYC, Intel Xeon).", "single points with a core hole in r²SCAN, then LAK, then HSE06, in VASP, 4 runs (171 atoms): 3,264 to 4,725 s each on 16 vCPUs (AMD EPYC, Intel Xeon).", "LAK ground state, with core levels and field gradients, in VASP (171 atoms): 841 s on 16 vCPUs (AMD EPYC).", "HSE06 ground state, with core levels and field gradients, in VASP (171 atoms): 2,265 s on 16 vCPUs (Intel Xeon)."]}